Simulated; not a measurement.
{"formula": "C13H17ClN2O3S", "space_group": "P-1", "property": "effective masses", "method": {"name": "r²SCAN+rVV10 without spin–orbit coupling or phonons, as the bare bands' conductivity masses, averaged over each edge's carriers at 300 K", "program": "The DFT code and BoltzTraP2 26.3.1"}, "notes": ["A carrier's mass is the harmonic mean over directions.", "The distance to the next band is the least at one k-point, among the states within 0.1 eV of the edge.", "A density-of-states mass gives the effective density of states at 300 K, and can lie under the conductivity mass where a band isn't parabolic.", "Values are capped at 50 mₑ. A heavier mass is only rough, and the interpolation's noise can make it far too light.", "Coordinates of k are in the reciprocal axes of the conventional cell.", "The remaining notes are on the crystal's structure and ground state.", "In a crystal of molecules, the gap in r²SCAN+rVV10 was typically 35 to 45% narrower than by G₀W₀ in our tests."], "values": {"electron_mass_mₑ": 16, "electron_masses_by_direction_mₑ": {"at 15° from a": 8.6, "at 18° from [110]": 15, "at 5° from the normal to the ab plane": "over 50"}, "electron_density_of_states_mass_mₑ": 8.3, "effective_density_of_conduction_states_at_300_K_per_cm3": 6e+20, "conduction_bottom_at": "Γ", "distance_to_the_next_conduction_band_eV": 0.07, "hole_mass_mₑ": 14, "hole_masses_by_direction_mₑ": {"at 2° from b": 5.1, "at 9° from c": "over 50", "at 3° from the normal to the bc plane": "over 50"}, "hole_density_of_states_mass_mₑ": 10, "effective_density_of_valence_states_at_300_K_per_cm3": 7.9e+20, "valence_top_at": "zone-boundary point k = (0.5, 0, −0.5)", "distance_to_the_next_valence_band_eV": 0.19}, "structure": {"cell": {"a": 7.37, "b": 9.052, "c": 10.654, "alpha": 98.73, "beta": 99.39, "gamma": 100.93}, "sites": [["C", "2i", 0.0061, 0.1918, 0.0469], ["C", "2i", 0.028, 0.7143, 0.8323], ["C", "2i", 0.0564, 0.2849, 0.9465], ["C", "2i", 0.0819, 0.81, 0.7345], ["C", "2i", 0.1498, 0.7702, 0.511], ["C", "2i", 0.2792, 0.0102, 0.4371], ["C", "2i", 0.3086, 0.1697, 0.4781], ["C", "2i", 0.3296, 0.9524, 0.322], ["C", "2i", 0.3348, 0.3747, 0.6527], ["C", "2i", 0.3797, 0.2676, 0.4005], ["C", "2i", 0.4045, 0.0522, 0.2469], ["C", "2i", 0.4267, 0.2099, 0.2848], ["C", "2i", 0.4825, 0.8501, 0.1109], ["H", "2i", 0.0489, 0.651, 0.0835], ["H", "2i", 0.0412, 0.6073, 0.6061], ["H", "2i", 0.0812, 0.2135, 0.8619], ["H", "2i", 0.098, 0.3742, 0.2141], ["H", "2i", 0.1213, 0.8956, 0.9989], ["H", "2i", 0.117, 0.1312, 0.0735], ["H", "2i", 0.1405, 0.653, 0.8563], ["H", "2i", 0.1902, 0.9834, 0.6069], ["H", "2i", 0.2749, 0.4498, 0.5942], ["H", "2i", 0.2924, 0.3891, 0.7461], ["H", "2i", 0.3109, 0.8303, 0.2936], ["H", "2i", 0.3483, 0.767, 0.0946], ["H", "2i", 0.3986, 0.3901, 0.4304], ["H", "2i", 0.4206, 0.1698, 0.8075], ["H", "2i", 0.4888, 0.4019, 0.666], ["H", "2i", 0.4817, 0.286, 0.2238], ["H", "2i", 0.4581, 0.1611, 0.9758], ["O", "2i", 0.1174, 0.9502, 0.7559], ["O", "2i", 0.2625, 0.2174, 0.594], ["O", "2i", 0.4577, 0.0035, 0.1341], ["N", "2i", 0.0907, 0.7232, 0.6182], ["N", "2i", 0.2054, 0.9217, 0.5214], ["S", "2i", 0.1448, 0.6319, 0.3848], ["Cl", "2i", 0.274, 0.4296, 0.009]], "relaxed_in": "r²SCAN+rVV10", "starting_structure": "a measured one from the Crystallography Open Database"}, "ground_state": {"method": "r²SCAN+rVV10", "program": "dft", "energy_above_hull_meV_per_atom": 218, "magnetic_order": "none"}, "notes_on_the_results": {"notes": ["Electrons, whose edge lies at Γ: 8.64 mₑ at 15° from a, 14.6 at 18° from [110] and 120 at 5° from the normal to the ab plane, with a harmonic mean of 15.6. Their density-of-states mass, with all bands and valleys, is 8.30 mₑ. At the edge's own wavevector, the next band lies 0.24 eV higher. Among the states within 0.1 eV of the edge, that vertical distance falls to about 0.07 eV.", "Holes, whose edge lies at the zone-boundary point k = (0.5, 0, −0.5): 5.14 mₑ at 2° from b, 81 at 9° from c and 160 at 3° from the normal to the bc plane, with a harmonic mean of 14.1. Their density-of-states mass, with all bands and valleys, is 9.98 mₑ. At the edge's own wavevector, the next band lies 0.28 eV lower. Among the states within 0.1 eV of the edge, that vertical distance falls to about 0.19 eV.", "The remaining notes are on the crystal's structure and ground state.", "Its volume ends 8% smaller than in the measured structure from which it began. The calculation leaves out thermal and zero-point expansion."], "on_the_method": {"known_error": "We have no test on crystals of molecules or on bands as narrow as its electrons' and holes', whose masses depend strongly on the functional, and whose real carriers often hop as small polarons."}}, "run_times": {"this_property": ["r²SCAN+rVV10 single point with band energies, 5 runs (74 atoms, 18 k-points): from 6 s (bands at 1 k-point) to 99 s (bands at 320 k-points) on 16 vCPUs, summing to 3.1 min.", "BoltzTraP2, band interpolation and Boltzmann transport (74 atoms, 4 bands, 180 irreducible k-points): 2 s on 4 vCPUs (AMD EPYC).", "Together these used 50 vCPU-minutes."]}}